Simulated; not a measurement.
{"formula": "Pb2ScSbO6", "space_group": "C2/c", "property": "relaxed structure and formation energy", "method": {"name": "r²SCAN", "program": "dft", "known_error": "On oxides and halides in our tests, it missed measured formation enthalpies by 0.07 eV per atom and volumes by 1% on average. Its competing phases and elements may have used any of our builds. Put on one zero, their energies agreed within 0.13 meV per atom in nine of ten, but about one magnetic run in fifty ended in another state."}, "notes": ["A learned potential took the relaxation's first steps, and DFT finished it. No distortion of lower symmetry was looked for, except any that an order of spins or orbitals brings, so the crystal may be unstable against one.", "The values with spin–orbit coupling rest on a further run, with no atom moved. All the others leave it out. In our tests on four compounds of Pb, formation energies lay 0.12 eV per atom below measured enthalpies on average without the coupling, and 0.03 below with it.", "The hull is built from a list of measured and predicted phases of these elements, in the same method. Most of those were relaxed by a learned potential and then loosely by DFT, which in a few left the potential's cell as it was.", "In our tests the cohesive energies of 22 transition metals missed by 0.4 eV per atom on average, and a compound carries its elements' errors in proportion.", "Without spin–orbit coupling, which lowers free atoms of Tl, Pb, Bi and Po, the cohesive energy is too high.", "A label such as O1 counts that element's sites, in the structure's order.", "The formation energy is relative to fcc Pb, hcp Sc (ferromagnetic in r²SCAN, unlike the real metal; the moments lower that metal by about 40 meV per Sc atom), rhombohedral Sb and O₂ molecules.", "The gap in r²SCAN is typically 20 to 30% too narrow, by our tests.", "With spin–orbit coupling a gap in r²SCAN is usually too narrow, so it needn't be nearer the real one than the gap without."], "structure": {"cell": {"a": 9.922, "b": 5.738, "c": 9.927, "beta": 109.05}, "sites": [["Pb", "8f", 0.129, 0.2243, 0.6287], ["Sc", "4e", 0, 0.2536, 0.25], ["Sb", "4c", 0.25, 0.25, 0], ["O", "8f", 0.1036, 0.2225, 0.0964], ["O", "8f", 0.141, 0.0194, 0.8575], ["O", "8f", 0.1451, 0.4932, 0.3731]], "relaxed_in": "r²SCAN", "before_relaxation": {"source": "a calculated one from the Open Quantum Materials Database", "space_group": "C2/c", "cell": {"a": 9.941, "b": 5.743, "c": 9.949, "beta": 108.84}, "sites": [["Pb", "8f", 0.1289, 0.234, 0.6275], ["Sc", "4e", 0, 0.251, 0.25], ["Sb", "4c", 0.25, 0.25, 0], ["O", "8f", 0.101, 0.2267, 0.0947], ["O", "8f", 0.1427, 0.0171, 0.8566], ["O", "8f", 0.1447, 0.4931, 0.372]]}}, "values": {"formation_energy_eV_per_atom": -2.055, "energy_above_hull_meV_per_atom": 22, "cohesive_energy_eV_per_atom": 4.98, "band_gap_eV": 3.24, "gap_is_direct": true, "least_direct_gap_eV": 3.24, "density_g_per_cm3": 8.42, "volume_Å3_per_atom": 13.36, "magnetic_order": "none", "formation_energy_with_spin_orbit_eV_per_atom": -1.985, "band_gap_with_spin_orbit_eV": 2.93, "least_direct_gap_with_spin_orbit_eV": 2.93, "dimensions_of_bonding": 3, "is_polar": false, "nearest_neighbours_Å": {"Sb–O": 1.98, "Sc–O": 2.08, "Pb–O": 2.53}, "neighbours": {"Pb": "12 O at 2.53 to 3.19 Å [PbO₁₂ cuboctahedron]", "Sc": "6 O (2 at 2.08, 2 at 2.11 and 2 at 2.14 Å) [ScO₆ octahedron, angles 85 to 97°]", "Sb": "6 O (2 at 1.98, 2 at 1.99 and 2 at 2.00 Å) [SbO₆ octahedron]", "O1": "1 Sb at 1.99 Å, 1 Sc at 2.11 Å (Sb–O–Sc 161°) and 2 Pb at 2.59 and 2.64 Å", "O2": "1 Sb at 1.98 Å, 1 Sc at 2.14 Å (Sb–O–Sc 164°) and 3 Pb (1 at 2.53, 1 at 2.81 and 1 at 2.97 Å)", "O3": "1 Sb at 2.00 Å, 1 Sc at 2.08 Å (Sb–O–Sc 168°) and 3 Pb (1 at 2.57, 1 at 2.88 and 1 at 3.02 Å)"}, "shortest_distances_of_other_pairs_Å": {"Pb–Sb": 3.39, "Pb–Sc": 3.41, "Pb–Pb": 3.93}, "lowest_mixture_of_other_formulas": [{"formula": "Pb4ScSb3O13", "space_group": "R3m", "share_of_atoms": 0.7, "formation_energy_eV_per_atom": -1.811, "structure_is_from": "the Materials Project"}, {"formula": "Sc2O3", "space_group": "Ia-3", "share_of_atoms": 0.167, "formation_energy_eV_per_atom": -3.857, "structure_is_from": "the Materials Project"}, {"formula": "PbO", "space_group": "P4/nmm", "share_of_atoms": 0.133, "formation_energy_eV_per_atom": -1.248, "structure_is_from": "the Materials Project"}], "energy_above_that_mixture_meV_per_atom": 22}, "notes_on_the_results": {"notes": ["Through its 12 O, Pb shares faces with 6 Pb, 4 Sc and 4 Sb, and corners with 12 Pb. Through its 6 O, Sc shares faces with 8 Pb, and corners with 6 Sb. Through its 6 O, Sb shares faces with 8 Pb, and corners with 6 Sc.", "Another structure of this formula, one from the Materials Project in space group Imm2, lies 1 meV per atom above the crystal, which counts as a tie, and has nearly the same volume.", "No moments survive from a start with parallel spins.", "The band gap is direct, at the zone-boundary point k = (1, 0, 0). The valence bands are as high at the zone-boundary point k = (0.5, 0.5, −0.5), to within 0.01 eV. Here k is in the reciprocal axes of the conventional cell."]}, "run_times": {"relaxation_and_ground_state": ["The learned potential PET-MAD, first guess at the structure, which DFT may not use (20 atoms): 11 s on 4 vCPUs (AMD EPYC).", "r²SCAN single point, 2 runs (20 atoms): 7 s (24 k-points) and 20 s (32 k-points, spin-polarised) on 4 vCPUs (Intel Xeon).", "r²SCAN single point (20 atoms, 192 k-points): 7 s on 16 vCPUs (Intel Xeon).", "r²SCAN relaxation (20 atoms, 32 k-points, 6 steps): 15 s on 16 vCPUs (Intel Xeon).", "r²SCAN single point with band energies, 2 runs (20 atoms, 32 k-points): 7 s (bands at 36 k-points) and 13 s (bands at 86 k-points) on 16 vCPUs (Intel Xeon).", "r²SCAN+SOC single point with band energies, 2 runs (20 atoms, 24 k-points): 16 s (bands at 10 k-points) and 26 s (with a search for the band edges over many further k-points) on 16 vCPUs (Intel Xeon).", "Together these used 25 vCPU-minutes."]}}